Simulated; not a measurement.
{"formula": "KZr(HPO4)(PO4)", "space_group": "P2/c", "property": "point defect", "of": {"defect": "Ba on K's site", "site": ["K", "2e", 0, 0.0244, 0.25]}, "method": {"name": "r²SCAN supercell at one k-point, searched from several starting structures in PBEsol, relaxed in VASP, given its energies by single points in our DFT code, corrected for its size, and set against HSE06's band edges", "program": "VASP 6.6.1 for the supercells' structures, with our DFT code for their energies, our DFT code for the band edges and the permittivity, and pydefect 0.10.1 for the correction", "known_error": "Twenty donors' levels were 0.15 eV from measured ones on average, but the seven deeper than 0.1 eV were 0.4 off and the worst 1.4; formation energies were 0.5 eV off for Schottky and Frenkel pairs, nearly all in halides, and a like calculation of neutral oxygen vacancies was 0.8 eV off. All those tests but the oxygen vacancies' had VASP's energies for the supercells, and not our DFT code's. The cells weren't relaxed again in our DFT code, which would usually change the energies only slightly. A capture's relaxation and emission peak are more sensitive to that."}, "notes": ["Charges from +1 to −1 were calculated, in a supercell of 104 atoms whose images lie 10.7 Å apart. There, at one mean-value k-point, away from Γ, VASP relaxed eleven defect structures with PBEsol, and then, with r²SCAN, the best at each charge that the defect held. A relaxation stops, often at its first step in the second functional, once it is predicted to gain under 4 meV more in the first or 8 meV in the second, and that gain is counted. One that runs out of steps may have up to 50 meV left. The size correction (after Kumagai and Oba) uses a static permittivity of 7.7 to 8.5 by axis. Of two sites it is on the one that is lowest at a charge of +1, by 0.00 eV in PBEsol. Its other charges were started only there, and on another site its levels may differ.", "The remaining notes are on the crystal's structure and ground state.", "The gap in r²SCAN is typically 20 to 30% too narrow, by our tests."], "caution": "Some of these results are doubtful; see the notes after them.", "structure": {"cell": {"a": 9.278, "b": 5.382, "c": 16.589, "beta": 114.28}, "sites": [["K", "2e", 0, 0.0244, 0.25], ["K", "2f", 0.5, 0.9381, 0.25], ["Zr", "4g", 0.2527, 0.2256, 0.4982], ["H", "4g", 0.2528, 0.4634, 0.2425], ["P", "4g", 0.1627, 0.2733, 0.111], ["P", "4g", 0.3347, 0.2747, 0.8847], ["O", "4g", 0.0126, 0.2408, 0.4098], ["O", "4g", 0.1942, 0.4925, 0.5698], ["O", "4g", 0.2263, 0.0418, 0.0839], ["O", "4g", 0.254, 0.296, 0.7846], ["O", "4g", 0.2548, 0.2913, 0.2142], ["O", "4g", 0.2639, 0.0554, 0.9161], ["O", "4g", 0.3126, 0.4857, 0.4285], ["O", "4g", 0.4874, 0.2223, 0.5865]], "relaxed_in": "r²SCAN", "starting_structure": "a calculated one from the Materials Project"}, "values": {"host_band_gap_eV": 6.18, "stable_charges": [1, 0], "further_charges_may_be_stable": true, "transition_levels": [{"charges": "+1/0", "above_valence_band_eV": 4.83, "below_conduction_band_eV": 1.34, "kind": "electron localised at the defect"}], "formation_energy_with_fermi_level_at_valence_band_top_eV": {"+1": -2.56, "0": 2.27}, "formation_energy_with_fermi_level_in_mid_gap_eV": 0.52, "growth_for_these_energies": {"favours_the_defect": "most", "chemical_potentials_from_elements_at_0_K_eV": {"Ba": -6.56, "K": -3.31}, "in_equilibrium_with": ["the phases into which the crystal would decompose, in its place", "H₂ gas at 1000 K and 1 bar", "solid KH₂PO₄ from the Materials Project", "solid BaHPO₄ from the Materials Project"]}, "unpaired_electrons": {"+1": 0, "0": 1}, "capture_of_a_carrier": {"charge_before": 0, "captures": "hole", "zero_phonon_line_eV": 4.83, "relaxation_energy_eV": 1.08, "mean_phonon_energy_meV": 104, "huang_rhys_factor": null, "classical_barrier_to_nonradiative_capture_eV": 3.27, "emission_peak_if_radiative_eV": 3.76, "emission_width_at_300_K_eV": 0.8}}, "ground_state": {"method": "r²SCAN", "program": "our DFT code", "energy_above_hull_meV_per_atom": 5, "magnetic_order": "none"}, "notes_on_the_results": {"notes": ["Aligned by the mean electrostatic potential, HSE06's valence-band top lies 0.81 eV below r²SCAN's, and its conduction-band bottom 0.36 eV above r²SCAN's, whose gap is 5.01 eV with the supercell's settings. Unless it is said below, a deep level stays put while those edges move, so its depth changes by that edge's shift.", "The formation energies and levels are from single points in our DFT code with r²SCAN, at the same k-point, on the structures that VASP relaxed: the perfect cell's and the defect's at a charge of +1, and also as the trapped electron distorts it. The elements' energies are our DFT code's too, as the chemical potentials are. The structures, the spins, the orbitals that decide which states count and the relaxation that follows a capture are VASP's. So are r²SCAN's own gap and band edges above, and the energy by which the perfect crystal traps a carrier, which therefore compares only roughly with the energies here.", "At the level (+1/0) the electron is localised on a single Zr (one with 6 O neighbours). Its energy is taken from the orbital that it fills, in the distorted cell with that orbital empty, since r²SCAN would spread it out, and moves with the conduction-band bottom from r²SCAN to HSE06. It isn't known whether the defect can turn negative, since no starting structure put a second electron into the first one's distortion.", "At a charge of +1, it has 8 O at 2.76 to 2.92 Å, 2 H at 3.35 Å and 2 P at 3.43 Å, where K had 8 O at 2.78 to 3.03 Å, 2 H at 3.37 Å and 2 P at 3.39 Å. At a charge of 0 the defect has the localised electron. 85% of its orbital is on one Zr. The Zr's 6 bonds to O, of 2.04 to 2.13 Å, lengthen by between 0.04 and 0.14 Å. Another bond of 1.22 Å, between one H and one O, lengthens by 0.24 Å.", "These energies put the crystal 5 meV per atom above its competing phases of other formulas, which is within the functional's error, so it is taken as level with them, which narrows the chemical potentials' range or fixes them.", "At a charge of 0 the defect can capture a hole from the valence-band top, which frees 4.83 eV. The atoms then move, by 3.5 amu^½ Å in mass-weighted distance, and give 1.08 eV to phonons, so the emission peaks at 3.76 eV. Of that relaxation, 0.29 eV is the correction for the cell's size, mostly for the ions' polarisation beyond it. The motion and its forces are only those within the cell. By the forces that set off that motion, the phonons' mean energy is 104 meV, and so the Huang–Rhys factor is 10. That makes the band 0.79 eV wide at half its height in the cold, and 0.80 eV at 300 K. The two states' parabolas cross 3.3 eV up, which is the classical barrier to capture without light. Any error in HSE06's gap passes into these energies. Stiff modes rule the phonons' mean energy, and far softer ones the atoms' motion, so that Huang–Rhys factor can't be trusted. The hole is taken from its band's edge, though by this method it first traps itself in this crystal, by 1.21 eV, which would lower the zero-phonon line by as much. In our tests in GaN, this method's emission peaks were 0.15 to 0.9 eV too low.", "At a charge of −1 the extra electrons spread widely from each of the search's usual starting structures that settled in PBEsol, whose conduction band lies too low. So four distorted starting structures were relaxed again at a k-point where that band lies 0.19 eV higher. None gave a settled structure with those electrons localised in the gap. A DX centre isn't ruled out.", "By this method an electron also traps itself in the perfect crystal, by 0.86 eV, so no more than the rest of its depth binds it to the defect.", "H₂ and O₂ are taken as no richer than at 1000 K and 1 bar, and all else is at 0 K. With the Fermi level less than 2.56 eV above the valence-band top its energy is below zero, so it would form until it had pushed the Fermi level back.", "Only the nearest neighbours are listed, so longer bonds may be left out. HSE06 often makes so wide a gap too narrow, by a few tenths of an eV or, in the widest, by over 2 eV, so levels may lie further from one edge or both than is given, and one just inside the true gap may be missed. The edges' error also passes into the formation energies of charged states, and of those with a shallow or localised carrier."]}, "run_times": {"this_property": ["Our DFT code, r²SCAN single point (52 atoms, 12 k-points): 11 s on 16 vCPUs (AMD EPYC).", "Our DFT code, HSE06 single point with band energies (52 atoms, 8 k-points, bands at 3 k-points): 2.7 min on 32 vCPUs (AMD EPYC).", "Our DFT code, r²SCAN single point with band energies (52 atoms, 30 k-points, bands at 4 k-points): 17 s on 16 vCPUs (AMD EPYC).", "Our DFT code, r²SCAN DFPT Γ-point phonons, permittivity and Born charges with their ground state (52 atoms, 12 k-points, further k-points of its own for the field's response): 2.7 min on 16 vCPUs (AMD EPYC).", "pydefect, finite-size charge corrections, 15 runs: 2 to 4 s each on 4 vCPUs, summing to 40 s.", "Our DFT code, r²SCAN single point, 3 runs (104 atoms, 1 k-point): from 37 s (charged cell) to 54 s on 4 vCPUs (Intel Xeon), summing to 2.2 min.", "Our DFT code, r²SCAN single point with band energies (52 atoms, 30 k-points, bands at 12 k-points): 2.2 min on 4 vCPUs (Intel Xeon).", "Its runs, timed or not, include those on the perfect crystal, and any on an element, but not those behind its hull of competing phases."]}}